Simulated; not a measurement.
{"formula": "BiMg30NiO32", "space_group": "Pmmm", "property": "effective masses", "method": {"name": "r²SCAN+U without spin–orbit coupling or phonons, as the bare bands' conductivity masses, averaged over each edge's carriers at 300 K", "program": "The DFT code and BoltzTraP2 26.3.1"}, "notes": ["A carrier's mass is the harmonic mean over directions.", "The distance to the next band is the least at one k-point, among the states within 0.1 eV of the edge.", "A density-of-states mass is that of one band with both spins which would hold as many carriers.", "Spin–orbit coupling on its heavy atoms can change the masses markedly.", "The moments are held in their order, which a real crystal may have lost at 300 K. Another order, even of nearly the same energy, can halve or double a heavy mass.", "Values are capped at 50 mₑ. A heavier mass is only rough, and the interpolation's noise can make it far too light.", "The calculated cell is nearly 32 copies of a smaller one. That folds the bands, so the next band can be the same one, brought from another wavevector.", "These masses can depend strongly on the U, and with the same U two codes differed by a quarter in one of our tests. Real carriers in such a crystal may hop as small polarons, which are left out.", "The remaining notes are on the crystal's structure and ground state.", "In our tests on oxides, the gap in r²SCAN with a U missed measured ones by 0.5 eV on average, and was about as often too wide as too narrow.", "With spin–orbit coupling a gap in r²SCAN+U is usually too narrow, so it needn't be nearer the real one than the gap without.", "r²SCAN+U can choose the wrong magnetic order, or give one to a crystal that really has none.", "With a U, an order of the d orbitals can distort a crystal far more than it really does."], "caution": "Some of these results are doubtful; see the notes after them.", "structure": {"cell": {"a": 8.484, "b": 8.522, "c": 8.53}, "sites": [["Bi", "1a", 0, 0, 0], ["Mg", "1b", 0.5, 0, 0], ["Mg", "1c", 0, 0, 0.5], ["Mg", "1d", 0.5, 0, 0.5], ["Mg", "1e", 0, 0.5, 0], ["Mg", "1g", 0, 0.5, 0.5], ["Mg", "1h", 0.5, 0.5, 0.5], ["Mg", "4u", 0, 0.2585, 0.2568], ["Mg", "4v", 0.5, 0.2539, 0.2486], ["Mg", "4w", 0.2584, 0, 0.257], ["Mg", "4x", 0.2546, 0.5, 0.2494], ["Mg", "4y", 0.2614, 0.2601, 0], ["Mg", "4z", 0.252, 0.2519, 0.5], ["Ni", "1f", 0.5, 0.5, 0], ["O", "2i", 0.2656, 0, 0], ["O", "2j", 0.2511, 0, 0.5], ["O", "2k", 0.2451, 0.5, 0], ["O", "2l", 0.2474, 0.5, 0.5], ["O", "2m", 0, 0.2665, 0], ["O", "2n", 0, 0.2517, 0.5], ["O", "2o", 0.5, 0.2368, 0], ["O", "2p", 0.5, 0.2478, 0.5], ["O", "2q", 0, 0, 0.2671], ["O", "2r", 0, 0.5, 0.253], ["O", "2s", 0.5, 0, 0.2549], ["O", "2t", 0.5, 0.5, 0.2669], ["O", "8A", 0.2491, 0.2493, 0.2491]], "relaxed_in": "r²SCAN+U (U = 2.4 eV on Ni)", "starting_structure": "a calculated one from the Materials Project"}, "values": {"electron_mass_mₑ": 0.6, "electron_masses_by_direction_mₑ": {"along a": 0.58, "along b": 0.6, "along c": 0.62}, "electron_density_of_states_mass_mₑ": 0.52, "effective_density_of_conduction_states_at_300_K_per_cm3": 9.5e+18, "distance_to_the_next_conduction_band_of_its_spin_eV": 0.55, "distance_to_the_conduction_bottom_of_the_other_spin_eV": 0.01, "hole_mass_mₑ": "over 50", "hole_masses_by_direction_mₑ": {"along c": 42, "along b": "over 50", "along a": "over 50"}, "hole_density_of_states_mass_mₑ": 9.3, "effective_density_of_valence_states_at_300_K_per_cm3": 7.1e+20, "distance_to_the_next_valence_band_of_its_spin_eV": 0.85, "distance_to_the_valence_top_of_the_other_spin_eV": 0.84}, "ground_state": {"method": "r²SCAN+U", "program": "dft", "energy_above_hull_meV_per_atom": 81, "magnetic_order": "ferromagnetic", "kind_of_order_is_decided_in_this_method": false}, "notes_on_the_results": {"notes": ["Holes: 41.7 mₑ along c, 66 along b and 430 along a, with a harmonic mean of 72. Their density-of-states mass, that of one band with both spins which would hold as many carriers as all their valleys do, is 9.29 mₑ. At the edge's own wavevector, the next band of its spin lies 0.89 eV lower. Among the states within 0.1 eV of the edge, that vertical distance falls to about 0.85 eV. The other spin's edge lies about 0.84 eV lower.", "The remaining notes are on the crystal's structure and ground state.", "The crystal's structure is within 0.1 Å of space group P4/mmm.", "The crystal's relaxation began in space group P4/mmm with 64 atoms in the primitive cell, and didn't keep that symmetry.", "The magnetic order is undecided, since the lowest states are too close to rank with confidence. The spins lie 8.5 Å or more apart and hardly couple, so they would be paramagnetic at all but the lowest temperatures.", "The ground state's band edges weren't searched for again with spin–orbit coupling, so its gap with that may be too wide."], "on_the_method": {"known_error": "We have no test on magnets or on bands as narrow as its holes', whose masses depend strongly on the functional and the U, and whose real carriers often hop as small polarons."}}, "run_times": {"this_property": ["r²SCAN+U single point with band energies, 5 runs (64 atoms, 72 k-points, spin-polarised): from 94 s (bands at 26 k-points) to 9.1 min (bands at 320 k-points) on 16 vCPUs (Intel Xeon), summing to 22 min.", "BoltzTraP2, band interpolation and Boltzmann transport (64 atoms, 3 bands, 162 irreducible k-points): 3 s on 4 vCPUs (AMD EPYC).", "Together these used 6.0 vCPU-hours."]}}